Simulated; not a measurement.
{"guest": "Pd", "face": "TiSi(210)", "about": "Pd in place of Ti, from the face inwards. That bears on whether it gathers at the face of a growing film of TiSi, or is buried in it. The face was cut from the crystal with a = 6.52, b = 3.63, c = 4.99 Å, with Si and Ti outermost.", "method": "Plane-wave PAW DFT in VASP 6.6.1, with its usual datasets at 450 eV. rev-vdW-DF2 made the structures, from the proposals of the learned potential PET-MAD. RPBE, BEEF-vdW and r²SCAN+rVV10 are single points on those, with all lengths scaled to each one's own lattice. The face is an ideal one, in a small cell with no other defect, and energies are electronic unless they say otherwise. The slab is Ti40Si40, 10.6 Å thick with its lowest 24 atoms held, in a cell of 0.97 nm² by 24 Å. Its k-mesh is 2×2 shifted for structures and 3×4 shifted for energies, which are extrapolated from a Gaussian smearing of 0.2 eV, and have a dipole correction. The slab's runs have no spin, and each state was tested for a magnet from one start in rev-vdW-DF2. Against rev-vdW-DF2's, lengths are +1.0% in RPBE, +0.1% in BEEF-vdW, -0.2% in r²SCAN+rVV10. The guest is counted from solid Pd, and the atom that it replaces from solid Ti, which needn't be in equilibrium with this compound.", "search": "One Ti atom was replaced in each of 4 of its planes. At each site, PET-MAD relaxed 32 starts up to 1.5 Å off the site, and DFT the lowest one or two that stayed within 2.4 Å of it and left the other atoms on theirs. Any structure in which whole planes of the film had slid was set aside, even if lower, since these values are for the unfaulted film. The guest may be lower between the atoms, on top of the face, or where a neighbour has filled the site, none of which is sought here, and nor is any barrier.", "known_errors": ["Our check against measurements, mostly quoted ones, had only lone atoms in pure metals, with no halogen and only two on a lattice site. It added the interstitials' zero-point energies. For the deepest H's energy against the enthalpy of solution in the bulk, in 14 cases (H), rev-vdW-DF2 was off by a mean 0.11 eV (24% of their mean size), and by 21% in the changes between them, which met our mark. The first figure is 42% in RPBE, 52% in BEEF-vdW and 23% in r²SCAN+rVV10. For the face's state against the deepest, beside the enthalpy of segregation, in 15 cases (C, S, Si and H), rev-vdW-DF2 was off by a mean 0.29 eV (23% of their mean size), and by 56% in the changes between them, which missed our mark. The first figure is 25% in RPBE, 25% in BEEF-vdW and 30% in r²SCAN+rVV10. Those on a lattice site were off by 0.70 eV (50%) and 0.75 eV (79%), against measurements that we had marked beforehand as weak.", "In random samples, the differences between a case's states and tops moved by a mean 0.01 eV (1% of their mean size) and at most 0.10 eV, in 174 cases, with two more k-points each way in rev-vdW-DF2. Lone atoms' formation energies then moved by a mean 0.01 eV (1% of their mean size) and at most 0.14 eV, in 171 cases. The Bader charges' grid wasn't tested.", "Our DFT code, a second code with its own datasets, differed on the energies between states and tops by a mean 0.02 eV (1% of their mean size) and at most 0.14 eV, in 122 cases, and in r²SCAN+rVV10 by a mean 0.02 eV (1% of their mean size) and at most 0.15 eV, in 122 cases. It didn't repeat the formation energies.", "On lattice sites, a larger slab moved those differences in rev-vdW-DF2 by a mean 0.11 eV (13% of their mean size) and at most 0.53 eV, in 18 cases, and the formation energies by a mean 0.09 eV (5% of their mean size) and at most 0.59 eV, in 20 cases.", "Between the atoms, a larger slab moved those differences in rev-vdW-DF2 by a mean 0.08 eV (4% of their mean size) and at most 0.37 eV, in 9 cases, and the formation energies by a mean 0.05 eV (4% of their mean size) and at most 0.20 eV, in 9 cases.", "With three times the starts, on the same potential, 1 of 119 states and 1 of 15 tops were new or over 0.05 eV lower."], "sites": [{"site_under_the_outermost_atoms_Å": 0.4, "the_guest_lies": "in the site", "formation_energy_eV": {"rev-vdW-DF2": 0.24, "RPBE": 0.2, "BEEF-vdW": 0.27, "r²SCAN+rVV10": 0.36, "range": "0.16 eV, 60% of their mean size", "signs": "agree"}, "energy_over_that_at_5.1_Å_eV": {"rev-vdW-DF2": -1.49, "RPBE": -1.45, "BEEF-vdW": -1.49, "r²SCAN+rVV10": -1.57, "range": "0.12 eV, 8% of their mean size", "signs": "agree"}, "in_rev-vdW-DF2": {"move_off_the_site_Å": 0.14, "height_over_the_clean_face's_outermost_atoms_Å": -0.55, "nearest_neighbours_Å": {"Si": [2.39, 2.47, 2.56, 2.64, 2.66], "Ti": [2.96]}, "bader_charge_e": -0.68, "largest_move_of_a_film_atom_Å": 0.08, "it_and_its_neighbours_Å": "Pd 0.00 0.00 -0.55; Si 0.92 -0.91 -2.56; Si -1.57 1.91 -0.68; Si 2.29 1.02 -0.01; Si 0.71 -2.54 -0.66; Si -1.54 -2.09 0.00; Ti -0.75 1.02 -3.22"}}, {"site_under_the_outermost_atoms_Å": 0.8, "the_guest_lies": "in the site", "formation_energy_eV": {"rev-vdW-DF2": 0.82, "RPBE": 0.77, "BEEF-vdW": 0.83, "r²SCAN+rVV10": 0.99, "range": "0.22 eV, 26% of their mean size", "signs": "agree"}, "energy_over_that_at_5.1_Å_eV": {"rev-vdW-DF2": -0.91, "RPBE": -0.88, "BEEF-vdW": -0.93, "r²SCAN+rVV10": -0.94, "range": "0.06 eV, 7% of their mean size", "signs": "agree"}, "in_rev-vdW-DF2": {"move_off_the_site_Å": 0.07, "height_over_the_clean_face's_outermost_atoms_Å": -0.91, "nearest_neighbours_Å": {"Si": [2.44, 2.56, 2.61, 2.62, 2.74, 2.83]}, "bader_charge_e": -0.6, "largest_move_of_a_film_atom_Å": 0.06, "it_and_its_neighbours_Å": "Pd 0.00 0.00 -0.91; Si 0.11 -0.05 -3.35; Si 2.55 -0.03 -0.70; Si -0.62 2.36 0.01; Si -2.33 -1.17 -0.72; Si -2.12 0.44 -2.59; Si 1.64 -2.12 0.00"}}, {"site_under_the_outermost_atoms_Å": 3.1, "the_guest_lies": "in the site", "formation_energy_eV": {"rev-vdW-DF2": 1.58, "RPBE": 1.51, "BEEF-vdW": 1.62, "r²SCAN+rVV10": 1.79, "range": "0.28 eV, 17% of their mean size", "signs": "agree"}, "energy_over_that_at_5.1_Å_eV": {"rev-vdW-DF2": -0.15, "RPBE": -0.14, "BEEF-vdW": -0.15, "r²SCAN+rVV10": -0.14, "range": "0.01 eV, 7% of their mean size", "signs": "agree"}, "in_rev-vdW-DF2": {"move_off_the_site_Å": 0.23, "height_over_the_clean_face's_outermost_atoms_Å": -2.94, "nearest_neighbours_Å": {"Si": [2.52, 2.6, 2.6, 2.61, 2.7, 2.76, 2.94], "Ti": [2.89]}, "bader_charge_e": -0.58, "largest_move_of_a_film_atom_Å": 0.16, "it_and_its_neighbours_Å": "Pd 0.00 0.00 -2.94; Si -2.18 -1.20 -3.35; Si 2.56 0.13 -3.38; Si 1.69 -1.94 -2.56; Si -0.58 2.52 -2.54; Si 0.27 -1.16 -0.51; Si 0.21 0.06 -5.68; Ti -0.34 1.29 -0.37; Si -2.03 0.57 -4.98"}}, {"site_under_the_outermost_atoms_Å": 5.1, "the_guest_lies": "in the site", "formation_energy_eV": {"rev-vdW-DF2": 1.73, "RPBE": 1.65, "BEEF-vdW": 1.77, "r²SCAN+rVV10": 1.92, "range": "0.27 eV, 15% of their mean size", "signs": "agree"}, "in_rev-vdW-DF2": {"move_off_the_site_Å": 0.05, "height_over_the_clean_face's_outermost_atoms_Å": -5.13, "nearest_neighbours_Å": {"Si": [2.51, 2.56, 2.56, 2.57, 2.58, 2.77, 2.81]}, "bader_charge_e": -0.57, "largest_move_of_a_film_atom_Å": 0.05, "it_and_its_neighbours_Å": "Pd 0.00 0.00 -5.13; Si -1.58 1.86 -5.74; Si -1.51 -2.06 -4.95; Si -0.11 -0.09 -2.57; Si 0.90 -0.84 -7.39; Si 2.35 1.07 -4.98; Si 0.71 -2.61 -5.74; Si 0.84 2.00 -3.33"}}], "run_times": ["rev-vdW-DF2 single points on a crystal at several volumes in VASP, 3 runs (1 to 8 atoms): 374 to 549 s each on 16 vCPUs (AMD EPYC, Intel Xeon).", "RPBE single points on a crystal at several volumes in VASP, 3 runs (1 to 8 atoms): 25 to 211 s each on 16 vCPUs (AMD EPYC, Intel Xeon).", "BEEF-vdW single points on a crystal at several volumes in VASP, 3 runs (1 to 8 atoms): 225 to 566 s each on 16 vCPUs (AMD EPYC, Intel Xeon).", "r²SCAN+rVV10 single points on a crystal at several volumes in VASP, 3 runs (1 to 8 atoms): 84 to 863 s each on 16 vCPUs (AMD EPYC).", "a search with the learned potential PET-MAD, 5 runs (80 atoms): 41 to 83 s each on 16 vCPUs (AMD EPYC, Intel Xeon).", "rev-vdW-DF2 relaxation of a slab in VASP, with the learned potential PET-MAD choosing the steps, 6 runs (80 atoms): 752 to 1,207 s each on 16 vCPUs (AMD EPYC, Intel Xeon).", "rev-vdW-DF2 single point on a slab in VASP, with Bader's charges by critic2, 5 runs (80 atoms): 1,095 to 4,116 s each on 16 vCPUs (AMD EPYC, Intel Xeon).", "RPBE, BEEF-vdW and r²SCAN+rVV10 single points on a slab in VASP, 5 runs (80 atoms): 4,767 to 8,693 s each on 16 vCPUs (AMD EPYC, Intel Xeon).", "rev-vdW-DF2 test for spin in VASP, 5 runs (80 atoms): 1,208 to 7,238 s each on 16 vCPUs (AMD EPYC, Intel Xeon)."]}